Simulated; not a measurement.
{"material": "amorphous As₁₃Te₆₆Se₂₁", "family": "selector and phase-change alloys", "design": {"base": "Te", "second": "As", "second_percent": 13, "third": "Se", "third_percent": 21, "fourth": null, "fourth_percent": 0}, "nominal_atomic_percent": {"As": 13.0, "Se": 21.0, "Te": 66.0}, "method": "One cell of this glass, which learned potentials quenched from the melt and DFT then relaxed. One cell's values scatter about the glass's. The melts were cooled under a load, which was chosen to bring six trial glasses near their measured densities. So fast a quench leaves more disorder than a real glass has, and the composition may really crystallise or unmix. VASP then calculated the cells in r²SCAN+rVV10 at one k-point, without spin. A cell counts as relaxed if no force is over 0.15 eV/Å. A learned potential proposes how the ions follow a strain or a field, and directions in which it slides are pinned. That can leave one cell's modulus a fifth too high. The moduli are Voigt's averages, an upper bound. Neighbours are counted within 0.4 Å of the sum of their covalent radii but not across four-membered rings, and their means are over the atoms. The mean bond length averages each kind of bond's median. The formation energy is from the elements' crystals and molecules, whose runs had their own cutoff and k-meshes, with no correction. The electrons' responses are plain r²SCAN's. The spectrum is of independent electrons on a finer mesh, with the empty bands raised by HSE06's shift. Tauc's line is fitted where α is 100,000 to 400,000 per cm. The index is at 1550 nm, from that spectrum alone. The index leaves out the defects' absorption, below the Tauc gap or under 0.25 eV in r²SCAN. A nearly gapless cell's index can be a fifth from the others'.", "check_against_measurements": {"summary": "Against measurements on chalcogenide films and glasses, this method's mean error, and its root-mean-square error in a change, were: density 3% low and 4% (32 cases, and 1 with no value); Young's modulus 14% low and 20% (32 cases); index 7% high and 11% (18 cases); dielectric constant κ 4% high and 24% (8 cases, and 2 with no value); Tauc gap 22% low and 29% (27 cases). Over amorphous materials of all sorts, they were 1% high and 2% for 50 bond lengths, and 1% high and 13% for 53 coordination numbers. Between like materials the Tauc gap did no better than predicting no change. There were too few cases to judge dielectric constant κ. No formation energy or thermal conductivity was compared.", "properties": {"density": {"bar": "met", "least_change_taken_as_resolved": "10%"}, "Young's modulus": {"bar": "missed, with an error in a change of 20%, against a bar of 13% and 44% for predicting no change", "least_change_taken_as_resolved": "22%"}, "refractive index": {"bar": "missed, with an error in a change of 11%, against a bar of 3.5% and 22% for predicting no change", "least_change_taken_as_resolved": "13%"}, "mean bond length": {"bar": "missed, with an error in a change of 2.7% among films, against a bar of 2% and 22% for predicting no change", "least_change_taken_as_resolved": "4%"}, "mean coordination number": {"bar": "missed, with an error in a change of 13% (15% among films), against a bar of 10% and 69% for predicting no change", "least_change_taken_as_resolved": "17%"}}, "failed": {"Tauc gap, between like materials": "an error in a change of 29%, against a bar of 9% and 24% for predicting no change"}}, "atoms_in_the_cell": {"As": 12, "Se": 21, "Te": 65}, "density_g_per_cm3": 5.484, "youngs_modulus_gpa": 20.454, "mean_coordination": 2.347, "mean_bond_length_angstrom": 2.71, "formation_energy_ev_per_atom": 0.093, "bulk_modulus_gpa": 16.87, "shear_modulus_gpa": 7.879, "failures": [], "structure_from_the_learned_potential": {"cubic_cell_side_angstrom": 14.854, "positions_angstrom": {"As": [[12.663, 13.891, 6.884], [13.649, 3.254, 8.243], [11.145, 8.798, 14.543], [12.142, 6.11, 5.184], [3.262, 0.979, 14.6], [5.548, 11.489, 7.1], [5.638, 6.13, 6.476], [3.587, 12.817, 12.894], [2.255, 7.303, 5.648], [9.776, 7.094, 7.52], [12.494, 2.457, 4.268], [3.965, 11.866, 0.354]], "Se": [[7.763, 4.52, 12.395], [4.103, 11.189, 11.143], [12.124, 10.872, 0.438], [0.76, 12.364, 0.317], [3.545, 12.622, 7.636], [14.109, 3.869, 5.284], [1.046, 1.479, 12.036], [10.547, 8.026, 5.442], [10.713, 14.606, 5.685], [5.144, 0.299, 1.003], [9.11, 10.003, 13.969], [6.425, 11.775, 0.103], [12.242, 8.707, 12.293], [3.524, 9.527, 0.387], [2.827, 9.452, 6.609], [12.848, 7.627, 2.143], [12.275, 11.574, 6.557], [11.545, 5.391, 7.435], [10.57, 8.803, 9.045], [11.253, 1.966, 6.302], [1.2, 12.415, 12.846]], "Te": [[12.501, 13.865, 10.265], [6.403, 8.094, 8.016], [0.659, 6.823, 14.164], [8.543, 10.812, 5.539], [12.932, 13.998, 13.032], [10.675, 4.394, 3.676], [13.315, 5.075, 11.933], [8.743, 1.534, 3.163], [0.839, 4.921, 8.699], [3.58, 8.443, 8.87], [1.037, 4.051, 12.927], [4.063, 14.489, 3.988], [13.915, 9.172, 4.477], [2.963, 5.786, 1.233], [14.637, 14.743, 5.274], [11.288, 5.392, 14.042], [5.304, 8.238, 3.971], [10.224, 14.19, 13.332], [2.804, 1.653, 10.229], [10.376, 7.316, 11.16], [0.157, 13.137, 9.432], [6.238, 0.387, 8.775], [2.983, 3.574, 6.33], [2.15, 8.739, 12.669], [2.844, 11.984, 3.906], [6.189, 8.856, 1.383], [9.936, 11.248, 11.834], [4.627, 7.142, 11.639], [3.604, 0.192, 6.793], [6.065, 9.684, 11.764], [8.316, 2.423, 0.562], [12.354, 2.827, 10.654], [6.898, 6.218, 14.091], [0.708, 8.472, 10.183], [5.292, 5.204, 2.802], [5.529, 11.159, 4.383], [7.516, 12.414, 11.192], [13.967, 13.081, 3.106], [13.89, 10.663, 10.371], [8.935, 5.794, 1.195], [14.542, 10.021, 0.707], [1.017, 4.861, 3.295], [6.589, 13.947, 13.559], [4.824, 2.926, 4.317], [12.509, 14.765, 1.543], [9.222, 3.156, 8.914], [0.425, 1.24, 8.06], [7.527, 13.215, 7.044], [1.582, 8.706, 3.485], [10.687, 2.089, 14.054], [7.946, 13.76, 2.367], [4.008, 3.514, 13.952], [14.803, 6.997, 6.974], [9.766, 12.007, 3.327], [4.787, 4.503, 8.352], [1.722, 1.304, 1.868], [14.301, 1.901, 0.447], [8.608, 0.761, 10.242], [5.17, 2.148, 11.786], [9.049, 8.467, 2.038], [7.981, 5.112, 5.559], [13.658, 5.292, 1.495], [14.776, 10.882, 6.577], [7.451, 2.645, 6.784], [7.074, 6.063, 10.25]]}}, "structure_relaxed_by_dft": {"cubic_cell_side_angstrom": 14.866, "positions_angstrom": {"As": [[12.674, 13.834, 6.833], [13.678, 3.178, 8.025], [11.134, 8.821, 14.34], [12.4, 6.111, 5.087], [2.99, 1.212, 0.206], [5.784, 11.388, 7.328], [5.706, 6.069, 6.504], [3.376, 12.72, 12.925], [2.302, 7.452, 5.991], [9.896, 7.15, 7.21], [12.534, 2.386, 4.496], [3.785, 11.959, 0.444]], "Se": [[8.244, 4.43, 12.312], [4.068, 11.063, 11.271], [12.073, 10.863, 0.394], [0.523, 12.412, 0.433], [3.886, 12.713, 7.936], [14.269, 3.799, 5.263], [1.156, 1.482, 12.033], [10.817, 8.031, 5.176], [10.714, 14.611, 5.656], [4.812, 0.256, 1.249], [9.115, 10.091, 13.907], [6.26, 11.823, 0.221], [12.106, 8.945, 12.085], [3.237, 9.627, 0.54], [2.899, 9.559, 6.956], [12.751, 7.647, 2.143], [12.292, 11.445, 6.514], [11.74, 5.525, 7.394], [10.483, 8.893, 8.835], [11.414, 1.888, 6.654], [1.034, 12.04, 12.94]], "Te": [[12.614, 13.7, 10.324], [6.557, 7.983, 8.077], [0.35, 6.856, 14.123], [8.737, 10.695, 5.698], [12.821, 14.07, 13.1], [10.833, 4.349, 3.782], [13.309, 5.019, 11.654], [8.567, 1.542, 3.245], [0.833, 4.863, 8.588], [3.692, 8.31, 9.12], [0.962, 4.011, 12.793], [3.925, 14.457, 4.014], [14.237, 9.92, 4.216], [2.846, 6.04, 0.96], [14.684, 14.579, 5.243], [11.214, 5.323, 13.841], [5.417, 7.969, 4.032], [10.054, 14.042, 13.126], [2.943, 1.556, 10.257], [10.21, 7.38, 10.909], [0.337, 13.492, 9.469], [6.581, 0.417, 8.919], [2.904, 3.781, 6.188], [2.128, 8.872, 12.869], [3.034, 11.848, 4.094], [6.127, 8.793, 1.43], [9.961, 11.177, 11.676], [4.242, 7.159, 12.128], [3.869, 0.174, 6.89], [6.002, 9.532, 12.057], [8.175, 2.41, 0.624], [12.355, 2.729, 10.443], [7.094, 6.087, 13.912], [0.852, 8.276, 10.26], [5.305, 5.328, 2.54], [5.719, 11.011, 4.608], [7.337, 12.153, 11.257], [13.84, 13.207, 2.939], [14.278, 10.651, 10.049], [8.986, 5.779, 1.155], [14.394, 9.971, 0.968], [1.127, 5.261, 3.009], [6.536, 13.787, 13.441], [4.556, 3.059, 3.994], [12.294, 0.245, 1.587], [8.997, 3.441, 8.357], [0.601, 1.202, 7.97], [7.885, 12.981, 7.219], [1.689, 8.467, 3.614], [10.503, 1.847, 14.119], [8.067, 13.706, 2.545], [4.049, 3.423, 13.964], [14.804, 7.149, 7.184], [10.051, 12.182, 3.679], [4.669, 4.397, 8.278], [1.371, 2.374, 2.205], [14.176, 1.984, 0.342], [8.933, 1.322, 10.211], [5.26, 2.052, 11.893], [8.91, 8.53, 1.882], [7.931, 4.951, 5.534], [13.194, 5.423, 1.038], [14.712, 10.648, 6.96], [7.127, 2.304, 6.713], [7.582, 5.815, 10.048]]}}, "run_times": ["melt and quench on a learned NEP in LAMMPS, and an anneal on PET-MAD-S 1.6, 6 runs (98 to 102 atoms): 977 to 1,087 s each on 4 vCPUs (AMD EPYC).", "r²SCAN+rVV10 relaxation in VASP, 6 runs (98 to 102 atoms): 1,305 to 3,990 s each on 16 vCPUs (AMD EPYC, Intel Xeon).", "a step, with no result, 4 runs: 85 to 11,497 s each on 16 vCPUs (AMD EPYC, Intel Xeon).", "r²SCAN+rVV10 elastic constants in VASP, 5 runs (98 to 102 atoms): 1,280 to 1,874 s each on 16 vCPUs (AMD EPYC, Intel Xeon).", "HSE06 levels in VASP, 4 runs (98 to 102 atoms): 187 to 287 s each on 16 vCPUs (AMD EPYC, Intel Xeon).", "r²SCAN optical spectrum in VASP, 4 runs (98 to 102 atoms): 525 to 863 s each on 16 vCPUs (AMD EPYC, Intel Xeon).", "r²SCAN+rVV10 elastic constants in VASP, with no result: 403 s on 16 vCPUs (AMD EPYC)."]}